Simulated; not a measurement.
{"formula": "RbK2BiCl6", "space_group": "R3", "property": "spin–orbit splittings at the band edges", "method": {"name": "r²SCAN with spin–orbit coupling", "program": "dft", "known_error": "In our tests on 11 semiconductors with no atom heavier than tellurium, r²SCAN's split-off energies were typically 5% under the measured ones (in Carrier and Wei, arXiv:cond-mat/0403409), while its gaps are usually too narrow, and its spin splittings have had only one test against measurement (Sakano et al., arXiv:1205.3005)."}, "notes": ["The bands, and so the gap, were made self-consistent with spin–orbit coupling, with no atom moved.", "Coordinates of k are in the reciprocal axes of the conventional cell.", "The remaining notes are on the crystal's structure and ground state.", "Without spin–orbit coupling, the gap in r²SCAN+rVV10 of a compound of Pb, Bi or Po can be far wider than the real one, as it is in PbTe and Bi₂Te₃.", "With spin–orbit coupling a gap in r²SCAN+rVV10 is usually too narrow, so it needn't be nearer the real one than the gap without."], "caution": "The crystal's structure or ground state is in some doubt; see the notes after the results.", "structure": {"cell": {"a": 7.753, "c": 19.614}, "sites": [["Rb", "3a", 0, 0, 0], ["K", "3a", 0, 0, 0.2089], ["K", "3a", 0, 0, 0.7227], ["Bi", "3a", 0, 0, 0.5128], ["Cl", "9b", -0.0026, 0.7286, 0.5998], ["Cl", "9b", 0.0486, 0.3436, 0.1085]], "relaxed_in": "r²SCAN+rVV10", "starting_structure": "a calculated one from the Alexandria database"}, "values": {"r²SCAN_gap_without_the_coupling_eV": 4.69, "r²SCAN_gap_with_the_coupling_eV": 3.48, "valence_top_at": "zone-boundary point k = (0, 0, 1.5)", "conduction_bottom_at": "near k = (0.5, −0.08, 0.33)", "valence_spin_splitting_meV": 0, "valence_spin_splitting_coefficient_α_eV_Å": "under 0.05", "conduction_spin_splitting_meV": 24, "conduction_spin_splitting_coefficient_α_eV_Å": 0.15}, "ground_state": {"method": "r²SCAN+rVV10", "program": "dft", "energy_above_hull_meV_per_atom": 45, "magnetic_order": "none"}, "notes_on_the_results": {"notes": ["Without the coupling, the conduction edge at the zone-boundary point k = (0, 0, 1.5) has three levels within 307 meV. With it, the second pair of levels there lies 1.74 eV higher than the first, and the third 2.02 eV higher. The closest fit to one threefold level has a split-off energy of 1.86 eV. That doesn't count as a value, since levels so far apart may be unrelated, and fit by chance.", "Without the coupling, the valence edge isn't a threefold level that lies clear of the other bands, so it gets no split-off energy.", "Spins at the valence edge: the band's two branches lie within 1 meV of each other. Near the zone-boundary point k = (0, 0, 1.5) they have no splitting that is linear in k, or one with a coefficient under 0.05 eV Å. The fit gives about 0.027, which is too small to be resolved here.", "Spins at the conduction edge: the band's two branches lie 24 meV apart. The edge lies 0.094 Å⁻¹ from the zone-boundary point k = (0.5, 0, 0.5), where time reversal makes them meet, and 6.9 meV lower than the band there. Near that point they part by 2αk, with a linear coefficient α of 0.15 eV Å roughly along [1 3 1], 0.05 roughly along [3 1 0], and next to nothing at right angles to both. The spins keep mostly to one axis, roughly along [2 −3 −2]. Their component along it makes up 91% of their squared length, with each direction of k weighted by its splitting squared. The points that are equivalent to it, or nearly, have other axes, and over them all the share is 53%. Rashba's pattern makes up 35% of the spins' squared length, with the same weights.", "The remaining notes are on the crystal's structure and ground state.", "Another structure of this formula, one built by analogy with a form of CsK₂BiCl₆, in space group C2/c, lies 40 meV per atom below the crystal."]}, "run_times": {"this_property": ["r²SCAN single point, 2 runs (10 atoms): 8 s (3×3×3 k-mesh) and 9 s (5×5×5 k-mesh) on 4 vCPUs.", "r²SCAN single point with band energies, 2 runs (10 atoms, 3×3×3 k-mesh): 12 s (bands at 47 k-points) and 14 s (bands at 25 k-points) on 4 vCPUs.", "r²SCAN+SOC single point with band energies (10 atoms, 3×3×3 k-mesh, with a search for the band edges over many further k-points): 15 s on 16 vCPUs (AMD EPYC).", "Together these used 6.9 vCPU-minutes."]}}